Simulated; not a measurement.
{"formula": "MnPd6Al", "space_group": "P4/mmm", "property": "orbital make-up of the electronic states", "method": {"name": "r²SCAN, with Löwdin's projections of the states", "program": "our DFT code", "known_error": "In our tests on 61 crystals, our DFT code and VASP agreed within 0.05 eV on a centre and 1 point on a share nine times in ten, but another choice of orbitals often changes a share by 10 to 60% of itself, and typically moves a centre by 0.1 eV, or by 0.3 for an early metal's d and 0.7 for a metal's p."}, "notes": ["Our DFT code projects the states on free atoms' orbitals, made orthogonal by Löwdin's method, and our own script averages over energy, so counts and shares are approximate.", "A shell's centre is the mean energy of the middle 80% of its filled states, over all its element's atoms, and its marks are the means around their 10% and 90% points. Its count includes its share of the bonds, so a formally empty shell has one too.", "Energies are from the Fermi level, and states are counted down to −12 eV, or −17 for Al 3p. A shell may have gaps between its marks, so its centre is a mean and needn't be a level. Weight in a distant band can pull a mark far out, and the centre too.", "Densities of states are of both spins, and are converged to about 5%, except beside narrow peaks and in dips. Those at the Fermi level are averaged over about 0.1 eV, so beside a steep edge they take in its tail.", "The rest of the states lies in shells that aren't named, such as most elements' outer s, or in no orbital, as between the atoms. Most metals' empty p shells aren't projected on, so their neighbours' counts and shares take in part of that weight.", "The remaining notes are on the crystal's structure and ground state.", "r²SCAN can give a metal moments that are too large, or that the real one lacks, and can choose the wrong order."], "structure": {"cell": {"a": 3.903, "c": 7.699}, "sites": [["Mn", "1a", 0, 0, 0], ["Pd", "1c", 0.5, 0.5, 0], ["Pd", "1d", 0.5, 0.5, 0.5], ["Pd", "4i", 0, 0.5, 0.2543], ["Al", "1b", 0, 0, 0.5]], "relaxed_in": "r²SCAN", "starting_structure": "a calculated one from the Alexandria database"}, "values": {"filled_shells": {"Mn 3d": {"electrons_per_atom": 5.4, "centre_eV": -2.9, "lower_mark_eV": -4.7, "upper_mark_eV": -1.1}, "Pd 4d": {"electrons_per_atom": 9.3, "centre_eV": -2.78, "lower_mark_eV": -4.8, "upper_mark_eV": -0.8}, "Al 3p": {"electrons_per_atom": 1.9, "centre_eV": -3.92, "lower_mark_eV": -5.8, "upper_mark_eV": -1.2}}, "states_at_the_fermi_level_per_eV_per_atom": 0.8, "mean_states_per_eV_per_atom_in_ranges_from_the_fermi_level": {"−1.5 to 0 eV": 1.28, "−0.3 to 0 eV": 1.04, "0 to 0.3 eV": 0.55, "0 to 1.5 eV": 0.28}, "shares_at_the_fermi_level_percent": {"Pd 4d": 77, "Mn 3d": 4, "Al 3p": 2, "the rest": 16}, "states_at_the_fermi_level_per_eV_per_atom_of_its_element": {"Mn 3d": 0.28, "Pd 4d": 0.82, "Al 3p": 0.15}}, "ground_state": {"method": "r²SCAN", "program": "our DFT code", "energy_above_hull_meV_per_atom": 27, "magnetic_order": "ferromagnetic"}, "notes_on_the_results": {"notes": ["Within 1.5 eV of the Fermi level the density of states, per eV and atom and averaged over about 0.1 eV, is highest (2.18) at the lower end of that range. Within 1.5 eV of the Fermi level it is lowest (0.18) at +1.40 eV."]}, "run_times": {"this_property": ["Our DFT code, r²SCAN single point with density of states (8 atoms, 405 k-points, 2,601-point k-mesh for the density of states, spin-polarised): 28 s on 16 vCPUs (AMD EPYC)."]}}